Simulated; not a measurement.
{"formula": "Fe3C", "space_group": "Pnma", "property": "the elastic constants, and the bulk, shear and Young's moduli", "method": {"name": "small strains, starting from the crystal as relaxed in vdW-DF-cx", "program": "VASP 6.6.1", "run_in": "vdW-DF-cx", "as_run": ["VASP strained the relaxed crystal, in vdW-DF-cx."], "in_general": "The cell is strained slightly along each independent direction, its atoms are relaxed, and the elastic constants are read from the stresses, in the ground state's own method and magnetic order. The moduli are Hill's means for a dense polycrystal at 0 K. They say how a perfect crystal gives at first, and nothing of when it yields or breaks. Our DFT code, VASP or ABINIT gives the forces and stresses, and our own scripts fit the constants to them. Outside our DFT code they also relax the atoms, and they correct VASP's stress for its cutoff."}, "notes": ["VASP strained the relaxed crystal, in vdW-DF-cx."], "caution": "Some of these results are doubtful; see the notes after them.", "values": {"bulk_modulus_in_GPa": null, "shear_modulus_in_GPa": null, "Young's_modulus_in_GPa": null}, "structure": {"cell": {"a": 4.969, "b": 6.666, "c": 4.408}, "sites": [["Fe", "4c", 0.0351, 0.25, 0.1604], ["Fe", "8d", 0.1787, 0.0674, 0.6666], ["C", "4c", 0.3788, 0.25, 0.9352]], "relaxed_in": "vdW-DF-cx", "starting_structure": "a measured one from the Crystallography Open Database"}, "notes_on_the_results": {"notes": ["Stiffness: no reliable result. A strained cell lies 0.8 meV per atom lower than it would if its stress were linear in the strain, so the stresses give no reliable elastic constants. That can happen where a strain lets an open shell's orbitals or spins settle into another state, or where the crystal is near an instability.", "A linear fit to the stresses all the same gives, in GPa, C₁₁ = 385, C₁₂ = 174, C₁₃ = 128, C₂₂ = 352, C₂₃ = 197, C₃₃ = 300, C₄₄ = 24.6, C₅₅ = 141, C₆₆ = 146 (atoms relaxed under strains of about 2%, x along a and y in the plane of a and b). Hill's mean of those gives a bulk modulus of 224 GPa and a shear modulus of 80.6 GPa. These numbers may be far off, and don't count as results."]}, "run_times": {"this_calculation": ["The learned potential PET-OMat, finite-difference Hessian to precondition DFT's relaxation, 7 runs (16 atoms): 10 to 11 s each on 4 vCPUs (AMD EPYC), summing to 72 s.", "VASP, vdW-DF-cx relaxation in a fixed cell for the elastic constants, 7 runs (16 atoms, 1,404 k-points, spin-polarised): from 74 min (3 steps) to 4.6 h (5 steps) on 32 vCPUs, summing to 24 h.", "Together these used 771 vCPU-hours."]}}